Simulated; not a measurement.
{"formula": "V6AlSb", "space_group": "Amm2", "property": "Bader charges", "method": {"name": "r²SCAN, with Bader's analysis of the density", "program": "our DFT code", "known_error": "In our tests on over 100 crystals, our DFT code's and VASP's mean charges of an element differed by 0.01 e in the median, and by about 0.3 e at most, in perchlorates, where our DFT code's match a calculation with all the electrons."}, "notes": ["Sites are numbered by element in the order of the structure's list, and are given only where an element's atoms differ by 0.05 e or more.", "A Bader charge is not an oxidation state: in a salt it's usually smaller, and in an alloy it also counts how the atoms share the space.", "Our own script averages the atoms' charges, and gives any maximum of the density on a bond between two like atoms of a non-metal or metalloid to those atoms.", "Electrons between the atoms, as in an electride, count as an atom's unless the density has a maximum there.", "The values leave out spin–orbit coupling."], "caution": "The crystal's structure or ground state is in some doubt; see the notes after the results.", "structure": {"cell": {"a": 4.36, "b": 5.878, "c": 9.014}, "sites": [["V", "2a", 0, 0, 0], ["V", "2b", 0.5, 0, 0.2641], ["V", "4d", 0, 0.23, 0.2309], ["V", "4e", 0.5, 0.2486, 0.0308], ["Al", "2a", 0, 0, 0.4788], ["Sb", "2b", 0.5, 0, 0.7845]], "relaxed_in": "r²SCAN", "starting_structure": "a calculated one from the Alexandria database"}, "values": {"mean_charges_e": {"V": 0.23, "Al": -0.12, "Sb": -1.29}, "charges_of_unlike_sites_e": {"V1": 0.28, "V2": 0.32, "V3": 0.14, "V4": 0.27}, "mean_basin_volumes_Å3": {"V": 13.0, "Al": 14.8, "Sb": 23.0}}, "ground_state": {"method": "r²SCAN", "program": "our DFT code", "energy_above_hull_meV_per_atom": 93, "magnetic_order": "ferrimagnetic", "kind_of_order_is_decided_in_this_method": false}, "notes_on_the_results": {"notes": ["The remaining notes are on the crystal's structure and ground state.", "Another structure of this formula, one from the Materials Project in space group Pm-3, lies 30 meV per atom below the crystal.", "The magnetic order is undecided, since the lowest states are too close to rank with confidence. DFT often gives a metal weak moments that the real one lacks, so this one's may not be real."]}, "run_times": {"this_property": ["Our DFT code, r²SCAN single point with Bader charges (8 atoms, 768 k-points, spin-polarised): 86 s on 16 vCPUs (Intel Xeon)."]}}